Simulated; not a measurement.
{"formula": "GdTi0.625Ga0.375O3", "space_group": "Pnma", "property": "random alloy", "of": {"alloy": "GdTi1-xGaxO3", "x": 0.375}, "method": {"name": "r²SCAN+U (U = 1.4 eV on Ti) on a special quasirandom cell of 80 atoms, at 0 K and without the entropy of mixing; the gap is HSE06's without spin–orbit coupling, from that cell's highest filled level to its lowest empty one", "program": "The DFT code, and icet 4.0 for the arrangement", "known_error": "In our tests on seven magnetic oxides of Ti or V, HSE06's gap was 0.9 to 2.2 eV wider than the measured one."}, "notes": ["The gap is that of one small arrangement, whose outermost levels may lie on a few atoms, so it can differ in a larger cell.", "r²SCAN+U can choose the wrong magnetic order for an end member, or give one to a crystal that really has none.", "The distances are means over each shared site's 6 nearest atoms."], "structure": {"cell": {"a": 5.684, "b": 7.633, "c": 5.364}, "sites": [["Gd", "4c", 0.0696, 0.25, 0.4799], [{"Ti": 0.625, "Ga": 0.375}, "4a", 0, 0, 0], ["O", "4c", 0.4674, 0.25, 0.6082], ["O", "8d", 0.1945, 0.5534, 0.6953]], "relaxed_in": "r²SCAN+U", "starting_structure": "one between the relaxed GdTiO3 and GdGaO3, both begun in the structure of GdTiO3, which is a calculated one from the Materials Project"}, "values": {"band_gap_eV": 2.31, "mixing_energy_meV_per_atom": 4.2, "interaction_parameter_eV_per_shared_site": 0.09, "formation_energy_eV_per_atom": -3.349, "net_spin_moment_μB_per_atom": 1.28, "mean_sizes_of_spin_moments_in_atomic_spheres_μB": {"Gd": 6.84, "Ti": 0.66}, "density_g_per_cm3": 7.46, "volume_Å3_per_atom": 11.64, "volume_above_vegards_law_percent": 0.2, "mean_nearest_neighbour_distances_Å": {"Ti–O": 2.05, "Ga–O": 2.0}}, "ground_state": {"method": "r²SCAN+U", "program": "dft", "energy_above_hull_meV_per_atom": 56}, "notes_on_the_results": {"notes": ["Among measured and predicted phases the hull is of Gd2TiO5 (Pnma), Gd2Ti2O7 (Fd-3m), Gd3Ga5O12 (Ia-3d) and Ga, and lies 52 meV per atom below the end members in this structure, from which the mixing energy is taken.", "The cell's spins were started in the ferrimagnetic order that was found for GdTiO3, with its ions' orbitals filled as in the end members. Another cell, which was started in GdGaO3's order, gave a mixing energy of 7.1 meV per atom, at x = 0.375. No other start was tried, so a lower state may exist, and a real alloy's spins may be disordered. The mixing energy is taken from each end member's own lowest state, which for GdGaO3 is antiferromagnetic.", "Of its spins, 10 of the 10 on Ti ended against the net moment, and none had turned over.", "The structure is the supercell's average, in GdTiO3's symmetry, and the atoms lie up to 0.06 Å from its sites. A learned potential took the relaxation's first steps, and DFT finished it.", "The formation energy is relative to ferromagnetic hcp Gd, α-Ga, Ti's fitted energy and O₂'s fitted energy."]}, "run_times": {"this_property": ["r²SCAN+U single point, 27 runs (20 atoms, spin-polarised): from 12 s (24 k-points, light settings) to 42 s (180 k-points) on 4 vCPUs, summing to 11 min.", "r²SCAN+U single point, 18 runs (spin-polarised): from 9 s to 32 s (both of those: 20 atoms, 36 k-points, light settings) on 16 vCPUs, summing to 5.0 min.", "r²SCAN+U search for the lowest filling of the orbitals, 2 runs (20 atoms, 18 k-points, spin-polarised, light settings): 18 s to 3.8 min each on 4 vCPUs.", "r²SCAN+U relaxation, 2 runs (20 atoms, spin-polarised): 14 s (36 k-points, 6 steps) and 60 s (90 k-points, 8 steps) on 16 vCPUs.", "r²SCAN+U single point with band energies, 3 runs (20 atoms, 180 k-points, spin-polarised): from 13 s (bands at 10 k-points) to 26 s (bands at 73 k-points) on 16 vCPUs (AMD EPYC), summing to 56 s.", "The learned potential PET-OMat, first guess at the structure, which DFT may not use (20 atoms): 9 s on 4 vCPUs (AMD EPYC).", "r²SCAN single point, 12 runs (20 atoms, spin-polarised): from 17 s (36 k-points) to 29 s (36 k-points, light settings) on 4 vCPUs (Intel Xeon), summing to 4.7 min.", "r²SCAN single point, 12 runs (spin-polarised): from 8 s (40 atoms, 18 k-points, light settings) to 57 s (20 atoms, 200 k-points) on 16 vCPUs (Intel Xeon), summing to 4.2 min.", "r²SCAN relaxation, 3 runs (20 atoms, 36 k-points, spin-polarised): from 8 s (5 steps) to 24 s (6 steps) on 16 vCPUs, summing to 42 s.", "r²SCAN single point with band energies, 2 runs (20 atoms, 200 k-points, spin-polarised): 25 s (bands at 73 k-points) and 38 s (bands at 15 k-points) on 16 vCPUs.", "The learned potential PET-OMat, relaxations of the shaken end members, with the choice of their supercell (80 atoms): 24 s on 4 vCPUs (AMD EPYC).", "icet and the learned potential PET-OMat, search for a special quasirandom structure, and its relaxation to start DFT from (80 atoms): 24 s on 4 vCPUs (AMD EPYC).", "r²SCAN+U relaxation, 2 runs (80 atoms, 3×3×3 k-mesh, spin-polarised, 6 steps): 5.5 to 14 min each on 16 vCPUs.", "r²SCAN+U single point, 2 runs (80 atoms, 48 k-points, spin-polarised): 5.2 to 10 min each on 16 vCPUs.", "r²SCAN+U single point with band energies, 2 runs (80 atoms, 48 k-points, spin-polarised): 6.6 min (bands at 38 k-points) and 19 min (bands at 37 k-points) on 16 vCPUs.", "HSE06 single point with band energies (80 atoms, 8 k-points, bands at 2 k-points, spin-polarised): 3.1 min on 32 vCPUs (AMD EPYC).", "Together these used 23 vCPU-hours.", "Its runs, timed or not, include those on its pure end members."]}}